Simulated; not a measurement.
{"step": "C2H4* → CH2CH* + H*", "face": "Mo(110)", "about": "Part of a network of reactions for the thermal atomic layer deposition of Mo on itself. The slab was cut from the crystal at rev-vdW-DF2's lattice (a = 3.149 Å), and is 6.7 Å thick, with its lowest 50% of atoms held. In rev-vdW-DF2's tests of this slab with Cl, CO and an adatom, a finer k-mesh than the energies' moved an energy of adsorption by up to 0.03 eV (1.5%), a wider cell (where the site was the same) by 0.02 eV (0.8%), and more held layers by 0.02 eV (0.9%), where the percentages are of those energies' mean size. ", "method": "Plane-wave PAW DFT in our DFT code. rev-vdW-DF2 made the structures and vibrations, from starts that learned potentials proposed, and r²SCAN+rVV10, optB88-vdW and RPBE are single points on those structures. optB88-vdW is close kin to rev-vdW-DF2, so their agreement shows little, and RPBE has no dispersion, so it binds large fragments too weakly. A star marks what is adsorbed. Each fragment is alone in its cell on a clean face, where a film that grows is crowded and rough. Energies are electronic, with no zero-point energy unless they say so. The slab is Mo64, with its lowest 32 atoms held, in a cell of 1.12 nm² by 22.5 Å, with a dipole correction. Its k-mesh is 2×2 shifted for structures and 3×3 for energies, which are extrapolated from a Gaussian smearing of 0.2 eV. Each energy had a search for lower electronic states. rev-vdW-DF2's also tested for a magnet, and the other methods have spin only where it found one. Wavenumbers are with the slab held still, so by the reduced mass the stretch of a bond to one of its atoms is too low, by up to about half where that atom is much the lighter. Reactants and products are each at their lowest found, and apart, from runs that aren't among those timed here. Free molecules and solids were relaxed in rev-vdW-DF2 too, in cells and meshes of their own, and each method has one cutoff for them and the slab. Atoms count as bonded within 1.22 times the sum of their covalent radii plus 0.1 Å, and hollows of different stacking aren't told apart.", "search": "The learned potential PET-MAD began 18 scans and 40 guesses with the bonds half made, and refined the lowest, which it also tried at 24 other places. Another learned potential climbed from 32 copies of the lowest tops. DFT tried 2 of the lowest paths, and a lower one may exist. Moves between sites and conformers are taken to be faster than the step. One calculator jumped between all these structures, which is the likely cause of any warning on its trajectory's energy.", "known_errors": ["Against 15 barriers of small molecules on Ru, Rh, Ir and NiAl, derived from measurements (three are those of functionals that match molecular beams, one of them RPBE), the mean absolute error was 0.41 eV (46% of the mean size) in rev-vdW-DF2, 0.50 (55%) in r²SCAN+rVV10, 0.35 (39%) in optB88-vdW and 0.16 (18%) in RPBE. On average rev-vdW-DF2 put the 7 from the gas 0.56 eV (77%) too low, the 5 splittings on the surface 0.29 eV (31%) too low and the 3 recombinations 0.28 eV (22%) too high. In rev-vdW-DF2, 29 differences between them of over 0.2 eV (0.87 on average) were 58% off, and 86% had the right sign. So rev-vdW-DF2 missed our pass mark (0.2 eV and 25%, with differences under 50% off and 85% right in sign). RPBE met it. Trends between faces are barely tested. No measured case had a halogen, a precursor or a large ligand, or was on Mo or a silicide.", "A random 162 steps were searched again on PET-MAD alone, about three times as hard and from another seed. In rev-vdW-DF2 its top was over 0.1 eV lower (about 14% of a typical barrier) in 24, and that much higher in 11. Only 10 of the lower ones were converged saddles that lead to the products, and those were at most 0.5 eV lower.", "As a test of the program alone, VASP made r²SCAN+rVV10 single points on the same structures for 1099 steps of smaller fragments without spin. Its barriers differed from our DFT code's by a mean 0.004 eV (0.6% of their mean size), and by at most 0.03."], "outcome": "The top is a saddle that was converged on DFT's forces, with a negative curvature along its mode. DFT relaxations from its two sides gave the structures before and after it. Those could stop at 0.05 eV/Å, so either may be a shelf and no true minimum.", "top_above_the_reactants_eV": {"rev-vdW-DF2": 0.44, "r²SCAN+rVV10": 0.47, "optB88-vdW": 0.47, "RPBE": 0.47, "range": "0.03 eV, 6% of their mean size (0.03 eV without RPBE)"}, "top_above_the_free_molecule_eV": {"rev-vdW-DF2": -1.36, "r²SCAN+rVV10": -1.57, "optB88-vdW": -1.19, "RPBE": -0.47, "range": "1.10 eV, 96% of their mean size (0.38 eV without RPBE)", "signs": "agree"}, "reaction_energy_eV": {"rev-vdW-DF2": -0.47, "r²SCAN+rVV10": -0.52, "optB88-vdW": -0.44, "RPBE": -0.41, "range": "0.11 eV, 24% of their mean size (0.08 eV without RPBE)", "signs": "agree"}, "rates": {"about": "By transition-state theory, at kT/h over the highest in free energy of the top and the two sides, with no tunnelling, diffusion or count of equivalent paths. Where two fragments meet, a constant is per site, and is to be multiplied by both coverages. The adsorbate's atoms vibrate harmonically on a rigid slab, with imaginary modes and those under 50 cm⁻¹ raised to that, which understates the entropy of what is loosely bound.", "°C": [200, 300, 400], "forward": {"rev-vdW-DF2_zero_point_change_to_the_top_eV": -0.15, "rev-vdW-DF2_prefactor_over_the_top_at_300_°C_per_s": "9.2e+12", "log10_rate_constant_per_s": {"rev-vdW-DF2": [9.8, 10.4, 10.9], "r²SCAN+rVV10": [9.5, 10.2, 10.7], "optB88-vdW": [9.4, 10.1, 10.6], "RPBE": [9.4, 10.1, 10.6], "range": [0.4, 0.3, 0.3], "range_without_RPBE": [0.4, 0.3, 0.3]}}, "backward": {"rev-vdW-DF2_zero_point_change_to_the_top_eV": -0.01, "rev-vdW-DF2_prefactor_over_the_top_at_300_°C_per_s": "1.0e+13", "log10_rate_constant_per_s": {"rev-vdW-DF2": [3.4, 5.1, 6.3], "r²SCAN+rVV10": [2.6, 4.4, 5.8], "optB88-vdW": [3.3, 5.1, 6.3], "RPBE": [3.6, 5.3, 6.5], "range": [1.0, 0.9, 0.7], "range_without_RPBE": [0.8, 0.7, 0.5]}}, "from_the_gas": {"about": "Of an ideal gas that is trapped at every collision, and then either leaves or takes this step, on 15 sites a nm².", "collisions_per_site_and_s_at_10_Pa": [15000.0, 14000.0, 13000.0], "log10_chance_per_collision": {"rev-vdW-DF2": [0.0, 0.0, 0.0], "r²SCAN+rVV10": [0.0, 0.0, 0.0], "optB88-vdW": [0.0, 0.0, 0.0], "RPBE": [0.0, 0.0, -0.1], "range": [0.0, 0.0, 0.1], "range_without_RPBE": [0.0, 0.0, 0.0]}}}, "in_rev-vdW-DF2": {"apart": {"C2H4*": "C to 2 Mo; H to 1 Mo (×2); C to 3 Mo", "CH2CH*": "C to 3 Mo; C to 2 Mo; H to 1 Mo", "H*": "H to 3 Mo"}, "along_the_path": {"before": {"eV_against_the_top_on_the_structures_mesh": -0.44, "parting_C1–H2_Å": 1.15, "bonded": "C to 3 Mo; H to 1 Mo (×2); C to 2 Mo"}, "top": {"eV_against_the_top_on_the_structures_mesh": 0.0, "parting_C1–H2_Å": 1.61, "bonded": "C to 3 Mo; H to 1 Mo (×2); C to 2 Mo"}, "after": {"eV_against_the_top_on_the_structures_mesh": -0.91, "parting_C1–H2_Å": 3.14, "bonded": "C to 3 Mo; H to 3 Mo; C to 2 Mo; H to 1 Mo"}}, "at_the_top": {"bonds_to_the_slab_Å": {"C1–Mo(s)": [2.22, 2.31, 2.34], "H2–Mo(s)": [1.79], "C4–Mo(s)": [2.21, 2.43], "H5–Mo(s)": [2.09]}, "own_bonds_Å": {"C1–H3": 1.11, "C1–C4": 1.49, "C4–H5": 1.15, "C4–H6": 1.1}, "bader_charge_e": -1.02, "bader_charges_e": {"C1": -0.56, "H2": -0.16, "H3": 0.05, "C4": -0.36, "H5": -0.03, "H6": 0.05}, "work_function_eV": {"clean": 4.84, "with_it": 4.52}, "d_band_centre_of_the_bonded_atoms_when_clean_eV": -0.21, "largest_move_of_a_slab_atom_Å": 0.11, "wavenumbers_cm-1": "962i 217 250 296 401 439 462 573 797 896 990 1023 1110 1365 1653 2466 2905 2958", "structure_Å": "C1 0.00 0.00 1.60; H2 -0.88 -1.34 1.73; H3 0.68 -0.36 2.40; C4 -0.70 1.28 1.88; H5 -1.83 1.17 2.04; H6 -0.36 1.88 2.74; Mo(s) -1.31 -0.89 0.05; Mo(s) 1.47 -0.83 0.02; Mo(s) 0.48 1.69 0.06; Mo(s) -2.26 1.79 0.08"}}, "notes": ["No barrier was sought between the gas and its adsorbed state."], "run_times": ["a search for a fragment's poses with the learned potential PET-MAD (70 atoms): 62 s on 16 vCPUs (AMD EPYC).", "a search for a step's saddles with the learned potential PET-MAD (70 atoms): 284 s on 16 vCPUs (AMD EPYC).", "rev-vdW-DF2 search for a saddle and its ends in our DFT code, with the learned potential PET-MAD choosing the steps (70 atoms): 400 s on 16 vCPUs (AMD EPYC).", "rev-vdW-DF2 relaxation of a slab in our DFT code (64 atoms): 29 s on 16 vCPUs (AMD EPYC).", "rev-vdW-DF2 single point on a slab in our DFT code, with a search for lower electronic states, 3 runs (64 to 70 atoms): 19 to 277 s each on 16 vCPUs (AMD EPYC).", "r²SCAN+rVV10 single point on a slab in our DFT code, with a search for lower electronic states, 2 runs (64 to 70 atoms): 103 to 123 s each on 16 vCPUs (AMD EPYC).", "optB88-vdW single point on a slab in our DFT code, with a search for lower electronic states, 2 runs (64 to 70 atoms): 37 to 53 s each on 16 vCPUs (AMD EPYC).", "RPBE single point on a slab in our DFT code, with a search for lower electronic states, 2 runs (64 to 70 atoms): 32 to 39 s each on 16 vCPUs (AMD EPYC).", "searches for saddles and their ends with a learned potential, and not DFT (70 atoms): 15 s on one shared H100.", "rev-vdW-DF2 force constants of an adsorbate by finite differences in our DFT code (70 atoms): 407 s on 16 vCPUs (AMD EPYC)."]}